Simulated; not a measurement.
{"property": "hyperfine couplings of a paramagnetic defect, as ESR and ENDOR would see them", "host": "cubic BN", "formula": "BN", "defect": "C on a site of N next to S on a site of N", "symbol": "C_N–S_N", "charge": 1, "spin_S": "1/2", "method": "Every coupling is calculated by DFT, and not measured, in the plane-wave PAW program VASP 6.6.1 (a patched build), with the tensors as in Szász, Hornos, Marsman and Gali (Phys. Rev. B 88, 075202). Each is under its method's name: the screened hybrid HSE06; DD-PBE0, an unscreened hybrid with a share of 1/ε∞ = 0.224 of exact exchange (with ε∞ from r²SCAN in our DFT code); the meta-GGA r²SCAN; or the GGA PBEsol. With less exact exchange a trapped carrier tends to spread further. The cell has 216 sites, on r²SCAN's lattice from our DFT code, with the Γ point alone, a cutoff of 400 eV and the PAW files B, C, N and S_GW. The starting structure and the spin came from an earlier search over sites, shapes and spins, in r²SCAN and HSE06 in our DFT code. HSE06 relaxed it at that spin, aiming at forces under 0.05 eV/Å. Each method was then made self-consistent at that one structure and spin, from HSE06's orbitals. The contact term includes VASP's perturbative term for the core's polarisation at B, C and N, which VASP finds with a GGA's potential in every method. It leaves out the frozen core's polarisation at S. The calculation is scalar-relativistic, with no spin–orbit coupling, and so has no g shift and no orbital term. It has no vibrations either. Nuclear spins, moments and abundances are from EasySpin's table, after Stone (IAEA INDC(NDS)-0658 and 0650).", "lab_check": "For nuclei other than transition-metal guests' own, the method passed its check against 73 measured couplings of 45 centres: HSE06's median error in a coupling's size was 7%, with 65 within 30%. DD-PBE0's was 7%, r²SCAN's 10% and PBEsol's 19%. HSE06's median error in 16 measured quadrupole couplings' sizes was 8%, and 58 of 71 centres had the point group of their source's model. Signs weren't checked, and many of the measured values were read from abstracts or from others' tables. Another 8 measured centres have no finished calculation.", "known_error": "In tests in HSE06 on a few centres, the largest coupling of the atom with the most spin changed by up to 7% in a cell twice as large (5 centres, in SiC, AlN, Si₃N₄ and HfO₂), by up to 3% with a higher cutoff and finer grids (9 centres), and by under 1% when relaxed further (10). In the first two of those tests, weaker couplings changed by up to 11% and 6%. All of those were at the Γ point. For five more centres in smaller cells of InGaZnO₄, In₂O₃ and ZnO, three of them at a mean-value point, the higher cutoff and finer grids changed none by over 4%. In narrower gaps the spin reaches further, and the errors are larger: for Se⁺ in Si, in PBEsol, 512 sites on a mesh changed the nearest Si's coupling by about 20%, and a weaker one by over a factor of two. Each PAW file was tested on a few small radicals or free ions, against all-electron X2C in PySCF in the same functional, with the coupling's operator by our own code. Each isotope below has VASP's error in a for the worst test with s-like spin, and for the worst with pure p or d spin, whose a comes from polarisation alone, where there was such a test. Those errors are percentages of the all-electron HSE06 value, and a positive one lies on the side away from zero. With p or d spin, much of r²SCAN's and PBEsol's difference from HSE06 in a is this error in the core's treatment, so b and the atoms' spins compare the functionals more fairly. The field gradients weren't tested in that way. Quadrupole couplings of B, Zn, Ga, Ge and In may be somewhat off. Searching 61 defects again, with three times the random moves, found a lower state at 7 of their 183 stable charges (4%).", "definitions": "Couplings are for H = S·A·I, with the state's whole spin S, and include the sign of the isotope's magnetic moment. The isotropic part a is the contact term. The axial part b is half of the dipolar principal value of largest size, so an axial tensor has a + 2b along its axis and a − b across it. At g = 2, 28.0 MHz splits a line by 1 mT. Vzz is the electric field gradient's principal value of largest size, and η is |Vxx − Vyy|/|Vzz|. In the methods other than HSE06, b and Vzz are from the principal values whose axes lie nearest to HSE06's. An atom's spin is the net spin, in electrons, of all the space that is nearer to it than to any other atom, so a vacancy's is shared among its neighbours. The parts by angular momentum are those within its PAW sphere, which misses much of a diffuse orbital and can take in some of a neighbour's. Places are in Å from the defect's middle. They and the axes are in the Cartesian frame of the primitive cell below. A small v is a vacancy.", "structure_in_HSE06": {"in_words": "One S lies on a 4-fold site of N, with 4 B at 1.79 to 1.81 Å. One C lies on a 4-fold site of N, with 4 B at 1.57 to 1.70 Å. Those two atoms are 2.50 Å apart.", "atoms_as_element_x_y_z_spin": ["S -0.03 -0.88 -0.88 0.09", "C 0.03 0.88 0.88 0.36", "B -1.13 0.13 0.13 0.04", "B 0.90 1.83 -0.02 0.00", "B 0.90 -0.02 1.83 0.00", "B -1.01 1.84 1.84 0.12", "B 1.01 0.13 -1.94 0.00", "B 1.01 -1.94 0.13 0.00", "B -1.06 -1.93 -1.93 0.02"]}, "spin_on_all_atoms_by_element": {"HSE06": {"B": 0.21, "C": 0.36, "N": 0.34, "S": 0.09}, "DD-PBE0": {"B": 0.22, "C": 0.35, "N": 0.34, "S": 0.09}, "r²SCAN": {"B": 0.18, "C": 0.32, "N": 0.42, "S": 0.09}, "PBEsol": {"B": 0.2, "C": 0.26, "N": 0.46, "S": 0.08}}, "isotopes": {"¹³C": {"I": "1/2", "γ/2π_MHz/T": 10.708, "natural_abundance_percent": 1.07, "tests_on_radicals": {"with s-like spin": {"all_electron_a_in_HSE06_MHz": 288, "VASP's_error_percent": {"HSE06": 1, "r²SCAN": 9, "PBEsol": 5}}, "with pure p spin": {"all_electron_a_in_HSE06_MHz": 83.2, "VASP's_error_percent": {"HSE06": 5, "r²SCAN": 40, "PBEsol": 19}}, "VASP's_error_in_b_in_HSE06_percent": 3}}, "³³S": {"I": "3/2", "γ/2π_MHz/T": 3.272, "Q_barn": -0.0678, "natural_abundance_percent": 0.76, "tests_on_radicals": {"with s-like spin": {"all_electron_a_in_HSE06_MHz": 230, "VASP's_error_percent": {"HSE06": 1, "r²SCAN": -3, "PBEsol": 3}}, "with pure p spin": {"all_electron_a_in_HSE06_MHz": 34.3, "VASP's_error_percent": {"HSE06": -1, "r²SCAN": -18, "PBEsol": 18}}, "VASP's_error_in_b_in_HSE06_percent": 0}}, "¹¹B": {"I": "3/2", "γ/2π_MHz/T": 13.663, "Q_barn": 0.04059, "natural_abundance_percent": 80.1, "tests_on_radicals": {"with s-like spin": {"all_electron_a_in_HSE06_MHz": 375, "VASP's_error_percent": {"HSE06": 1, "r²SCAN": 2, "PBEsol": 4}}, "with pure p spin": {"all_electron_a_in_HSE06_MHz": -22.0, "VASP's_error_percent": {"HSE06": 99, "r²SCAN": -81, "PBEsol": 5}}, "VASP's_error_in_b_in_HSE06_percent": 2}}, "¹⁴N": {"I": "1", "γ/2π_MHz/T": 3.078, "Q_barn": 0.02044, "natural_abundance_percent": 99.632, "tests_on_radicals": {"with s-like spin": {"all_electron_a_in_HSE06_MHz": 127, "VASP's_error_percent": {"HSE06": 2, "r²SCAN": 13, "PBEsol": 5}}, "with pure p spin": {"all_electron_a_in_HSE06_MHz": 26.2, "VASP's_error_percent": {"HSE06": 6, "r²SCAN": 67, "PBEsol": 22}}, "VASP's_error_in_b_in_HSE06_percent": 3}}}, "about_the_shells": "No symmetry was imposed on the runs. The approximate point group has those of the crystal's operations that keep the nearby atoms within 0.07 Å (0.2 Å in a flexible network, if its bonds match), and the main spins and their couplings within 15%, in HSE06 or on a mesh if one was run. Spins and tensors are averaged over it, since the supercell and its k-point often have less symmetry than the defect. Where they split like nuclei by more than that, the group found is too low. A shell is the nuclei of one element that lie about as far from the defect's middle and whose principal values match within about 5% of the largest, by symmetry or by chance. Its values are their mean, and its place, neighbours and axis are those of one of them. Only the defect's own atoms, those with the most spin and the most strongly coupled are given, and none that lies nearly as close to the defect's image in the next cell. The values are for one frozen structure, whose spin can be gathered on fewer atoms than ESR finds. A real centre that hops or tunnels between like distortions shows their average, and one on another of the host's sites may differ.", "approximate_point_group": "Cs", "shells": [{"nucleus": "¹³C", "count": 1, "role": "the defect's own and the one with the most spin in HSE06", "place_Å": "0.03 0.88 0.88", "neighbours": "4 B at 1.57 to 1.70 Å", "spin_on_each_atom": {"HSE06": 0.359, "DD-PBE0": 0.353, "r²SCAN": 0.319, "PBEsol": 0.262}, "spin_in_its_sphere_in_HSE06": {"s": 0.01, "p": 0.235}, "isotropic_a_MHz": {"HSE06": 17.3, "DD-PBE0": 16.4, "r²SCAN": 41.5}, "core's_part_of_a_in_HSE06_MHz": -47.4, "axial_b_MHz": {"HSE06": 42.4, "DD-PBE0": 41.8, "r²SCAN": 38.8, "PBEsol": 30.6}, "principal_values_in_HSE06_MHz": [102, -25.2, -25.1], "axis_of_b_in_HSE06": "-0.21 0.69 0.69"}, {"nucleus": "³³S", "count": 1, "role": "the defect's own", "place_Å": "-0.03 -0.88 -0.88", "from_the_nearest_atom_with_the_most_spin_Å": 2.5, "neighbours": "4 B at 1.79 to 1.81 Å", "spin_on_each_atom": {"HSE06": 0.088, "DD-PBE0": 0.088, "r²SCAN": 0.086, "PBEsol": 0.077}, "spin_in_its_sphere_in_HSE06": {"s": 0.007, "p": 0.072, "d": 0.005}, "isotropic_a_MHz": {"HSE06": 29.5, "DD-PBE0": 28.6, "r²SCAN": 29.7, "PBEsol": 20.7}, "axial_b_MHz": {"HSE06": 12.7, "DD-PBE0": 12.7, "r²SCAN": 12.1, "PBEsol": 10.9}, "principal_values_in_HSE06_MHz": [54.9, 17.4, 16.2], "axis_of_b_in_HSE06": "-0.36 0.66 0.66", "quadrupole_coupling_eQVzz/h_MHz": {"HSE06": -6.78, "DD-PBE0": -6.74, "r²SCAN": -6.04, "PBEsol": -5.48}, "η_in_HSE06": 0.09}, {"nucleus": "¹¹B", "count": 1, "place_Å": "-1.01 1.84 1.84", "from_the_nearest_atom_with_the_most_spin_Å": 1.7, "neighbours": "3 N at 1.54 to 1.55 Å and 1 C at 1.70 Å", "spin_on_each_atom": {"HSE06": 0.124, "DD-PBE0": 0.123, "r²SCAN": 0.105, "PBEsol": 0.092}, "spin_in_its_sphere_in_HSE06": {"s": 0.009, "p": 0.09}, "isotropic_a_MHz": {"HSE06": 23.7, "DD-PBE0": 23.3, "r²SCAN": 23.5, "PBEsol": 17.7}, "core's_part_of_a_in_HSE06_MHz": -14.7, "axial_b_MHz": {"HSE06": 14.5, "DD-PBE0": 14.3, "r²SCAN": 12.8, "PBEsol": 10.4}, "principal_values_in_HSE06_MHz": [52.6, 9.2, 9.15], "axis_of_b_in_HSE06": "-0.57 0.58 0.58", "quadrupole_coupling_eQVzz/h_MHz": {"HSE06": 1.02, "DD-PBE0": 0.99, "r²SCAN": 0.81, "PBEsol": 0.56}, "η_in_HSE06": 0.13}, {"nucleus": "¹¹B", "count": 1, "place_Å": "-1.13 0.13 0.13", "from_the_nearest_atom_with_the_most_spin_Å": 1.57, "neighbours": "2 N at 1.52 Å, 1 C at 1.57 Å and 1 S at 1.81 Å", "spin_on_each_atom": {"HSE06": 0.044, "DD-PBE0": 0.043, "r²SCAN": 0.037, "PBEsol": 0.037}, "spin_in_its_sphere_in_HSE06": {"s": 0.004, "p": 0.027}, "isotropic_a_MHz": {"HSE06": 16.0, "DD-PBE0": 16.0, "r²SCAN": 13.8, "PBEsol": 13.0}, "core's_part_of_a_in_HSE06_MHz": -3.87, "axial_b_MHz": {"HSE06": 5.74, "DD-PBE0": 5.65, "r²SCAN": 5.14, "PBEsol": 4.11}, "principal_values_in_HSE06_MHz": [27.5, 10.9, 9.66], "axis_of_b_in_HSE06": "0.56 0.59 0.59", "quadrupole_coupling_eQVzz/h_MHz": {"HSE06": 1.81, "DD-PBE0": 1.81, "r²SCAN": 1.85, "PBEsol": 1.78}, "η_in_HSE06": 0.47}, {"nucleus": "¹⁴N", "count": 1, "place_Å": "-0.03 2.69 2.69", "from_the_nearest_atom_with_the_most_spin_Å": 2.56, "neighbours": "4 B at 1.55 to 1.58 Å", "spin_on_each_atom": {"HSE06": 0.063, "DD-PBE0": 0.063, "r²SCAN": 0.062, "PBEsol": 0.056}, "spin_in_its_sphere_in_HSE06": {"s": 0.004, "p": 0.049}, "isotropic_a_MHz": {"HSE06": 7.76, "DD-PBE0": 7.49, "r²SCAN": 9.06, "PBEsol": 4.71}, "core's_part_of_a_in_HSE06_MHz": -3.78, "axial_b_MHz": {"HSE06": 4.1, "DD-PBE0": 4.08, "r²SCAN": 4.07, "PBEsol": 3.55}, "principal_values_in_HSE06_MHz": [16.0, 3.68, 3.65], "axis_of_b_in_HSE06": "-0.03 0.71 0.71", "quadrupole_coupling_eQVzz/h_MHz": {"HSE06": 0.52, "DD-PBE0": 0.52, "r²SCAN": 0.48, "PBEsol": 0.42}, "η_in_HSE06": 0.68}, {"nucleus": "¹¹B", "count": 2, "place_Å": "0.90 -0.02 1.83", "from_the_nearest_atom_with_the_most_spin_Å": 1.57, "neighbours": "3 N at 1.56 to 1.59 Å and 1 C at 1.57 Å", "spin_on_each_atom": {"HSE06": -0.003, "DD-PBE0": -0.002, "r²SCAN": -0.004, "PBEsol": 0.001}, "spin_in_its_sphere_in_HSE06": {"s": -0.003, "p": -0.008}, "isotropic_a_MHz": {"HSE06": -12.0, "DD-PBE0": -11.7, "r²SCAN": -13.7, "PBEsol": -7.3}, "core's_part_of_a_in_HSE06_MHz": 1.32, "axial_b_MHz": {"HSE06": 1.39, "DD-PBE0": 1.38, "r²SCAN": 1.13, "PBEsol": 1.02}, "principal_values_in_HSE06_MHz": [-13.9, -13.0, -9.25], "axis_of_b_in_HSE06": "0.61 -0.52 0.59", "quadrupole_coupling_eQVzz/h_MHz": {"HSE06": -1.29, "DD-PBE0": -1.3, "r²SCAN": -1.39, "PBEsol": -1.37}, "η_in_HSE06": 0.34}, {"nucleus": "¹¹B", "count": 1, "place_Å": "-0.94 3.60 3.60", "from_the_nearest_atom_with_the_most_spin_Å": 3.97, "neighbours": "4 N at 1.56 to 1.58 Å", "spin_on_each_atom": {"HSE06": 0.013, "DD-PBE0": 0.013, "r²SCAN": 0.012, "PBEsol": 0.012}, "spin_in_its_sphere_in_HSE06": {"s": 0.001, "p": 0.01}, "isotropic_a_MHz": {"HSE06": 3.28, "DD-PBE0": 3.29, "r²SCAN": 2.82, "PBEsol": 2.2}, "core's_part_of_a_in_HSE06_MHz": -1.65, "axial_b_MHz": {"HSE06": 2.09, "DD-PBE0": 2.09, "r²SCAN": 2.06, "PBEsol": 1.86}, "principal_values_in_HSE06_MHz": [7.46, 1.28, 1.11], "axis_of_b_in_HSE06": "-0.53 0.60 0.60", "quadrupole_coupling_eQVzz/h_MHz": {"HSE06": 0.33, "DD-PBE0": 0.33, "r²SCAN": 0.31, "PBEsol": 0.26}, "η_in_HSE06": 0.06}, {"nucleus": "¹⁴N", "count": 2, "place_Å": "1.84 -0.94 0.93", "from_the_nearest_atom_with_the_most_spin_Å": 2.57, "neighbours": "4 B at 1.53 to 1.59 Å", "spin_on_each_atom": {"HSE06": 0.025, "DD-PBE0": 0.025, "r²SCAN": 0.027, "PBEsol": 0.025}, "spin_in_its_sphere_in_HSE06": {"s": 0.001, "p": 0.02}, "isotropic_a_MHz": {"HSE06": 3.27, "DD-PBE0": 3.19, "r²SCAN": 3.76, "PBEsol": 2.22}, "core's_part_of_a_in_HSE06_MHz": -1.57, "axial_b_MHz": {"HSE06": 1.65, "DD-PBE0": 1.66, "r²SCAN": 1.72, "PBEsol": 1.59}, "principal_values_in_HSE06_MHz": [6.58, 1.68, 1.56], "axis_of_b_in_HSE06": "-0.57 0.68 0.46", "quadrupole_coupling_eQVzz/h_MHz": {"HSE06": 0.48, "DD-PBE0": 0.48, "r²SCAN": 0.49, "PBEsol": 0.46}, "η_in_HSE06": 1.0}], "agreement_between_methods": {"about": "Each is against HSE06. The overlap is 1 − Σ|s − s′|/Σ(|s| + |s′|) over all atoms, and is 1 where their spins are the same. The counts and the mean are over the shells above that have a principal value of 5 MHz or more in HSE06, and the mean is of the changes' sizes, in the principal value whose axis lies nearest to that of HSE06's largest. DD-PBE0 has nearly HSE06's share of exact exchange in this host, so their agreement is little test.", "DD-PBE0": {"overlap_of_the_atoms'_spins": 0.99, "shells_with_the_same_sign_of_a": "8 of 8", "same_strongest_shell": true, "mean_change_in_the_largest_principal_value_percent": 1}, "r²SCAN": {"overlap_of_the_atoms'_spins": 0.92, "shells_with_the_same_sign_of_a": "8 of 8", "same_strongest_shell": true, "mean_change_in_the_largest_principal_value_percent": 9}, "PBEsol": {"overlap_of_the_atoms'_spins": 0.85, "shells_with_the_same_sign_of_a": "8 of 8", "same_strongest_shell": true, "mean_change_in_the_largest_principal_value_percent": 25}}, "host_crystal": {"space_group": "F-43m", "primitive_cell_Å": ["1.8049 -1.8049 0.0000", "-1.8049 0.0000 -1.8049", "1.8049 1.8049 0.0000"], "supercell_matrix": [[-3, 0, 3], [-3, 0, -3], [-3, -6, -3]], "nearest_image_Å": 10.8}, "run_times": ["a rough start in PBEsol or PBEsol+U, an HSE06 relaxation, and the couplings in HSE06 and then in the three other methods, in VASP (216 atoms): 2,680 s on 16 vCPUs (AMD EPYC)."]}